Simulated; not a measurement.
{"formula": "Sc3Au", "space_group": "Pnma", "property": "plasma frequency and Fermi velocity", "method": {"name": "r²SCAN", "program": "The DFT code and BoltzTraP2 26.3.1", "known_error": "In our tests on 28 metals, its plasma frequencies missed the measured ones by 13% in the median and were mostly too high, most of all in the magnets Fe and FeSn, at 1.7 and 2.6 times the measured."}, "notes": ["BoltzTraP2 interpolated the bands from 1815 irreducible k-points. The sums over the Fermi surface are at 300 K, without spin–orbit coupling. The plasma frequency is Drude's, unscreened. All electrons are taken to have one mean free path λ, which isn't calculated. Correlations that make electrons heavier are left out."], "caution": "Some of these results are doubtful; see the notes after them.", "structure": {"cell": {"a": 6.299, "b": 8.869, "c": 6.291}, "sites": [["Sc", "4c", 0.0091, 0.25, 0.0927], ["Sc", "8d", 0.221, 0.0492, 0.721], ["Au", "4c", 0.4585, 0.25, 0.987]], "relaxed_in": "r²SCAN", "starting_structure": "a calculated one from the Alexandria database"}, "values": {"plasma_frequency_eV": 1.05, "rms_fermi_velocity_1e5_m_per_s": 2.02, "resistivity_times_mean_free_path_1e-16_ohm_m2": 97.2, "lowest_plasma_frequency_eV": 0.92, "highest_plasma_frequency_eV": 1.24, "resistivity_times_mean_free_path_along_best_axis_1e-16_ohm_m2": 70.8, "resistivity_times_mean_free_path_along_worst_axis_1e-16_ohm_m2": 121}, "ground_state": {"method": "r²SCAN", "program": "dft", "energy_above_hull_meV_per_atom": 30, "magnetic_order": "none"}, "notes_on_the_results": {"notes": ["The plasma frequency is 1.24 eV along a, 0.96 along b and 0.92 along c, with a root mean square of 1.05. On their own k-mesh, these sums have 0.23 states per eV and atom at the Fermi level.", "The resistivity times λ is 70.8 × 10⁻¹⁶ Ω m² along a, 118 along c and 121 along b, with a harmonic mean of 97.2.", "In this method it has few carriers, whose number rests on a slight overlap of the bands, so these figures are only rough."]}, "run_times": {"this_property": ["r²SCAN single point with band energies, 10 runs (16 atoms, 150 k-points): from 18 s (bands at 123 k-points) to 96 s (bands at 907 k-points) on 16 vCPUs, summing to 7.0 min.", "BoltzTraP2, band interpolation and Boltzmann transport, 5 runs (16 atoms, 10 bands): from 3 s (50 irreducible k-points) to 21 s (1,815 irreducible k-points) on 4 vCPUs, summing to 37 s.", "Together these used 1.9 vCPU-hours."]}}